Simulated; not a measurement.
{"formula": "BiAuO3", "space_group": "Pbcm", "property": "band gap under pressure", "method": {"name": "r²SCAN, from cells of slightly less and more volume with the shape and atoms relaxed, at 0 K", "program": "dft", "known_error": "In our tests of r²SCAN on nine mostly stiff crystals without moments, the gap's dE/d ln V was on average 1.0 eV from the measured one and its dE/dP 7 meV per GPa, though a soft crystal's error per GPa can be many times that."}, "notes": ["The slopes leave out spin–orbit coupling, which can change them."], "caution": "Some of these results are doubtful; see the notes after them.", "structure": {"cell": {"a": 4.057, "b": 13.06, "c": 5.599}, "sites": [["Bi", "4d", 0.2044, 0.0765, 0.25], ["Au", "4d", 0.4119, 0.8293, 0.25], ["O", "4c", 0.3461, 0.25, 0], ["O", "8e", 0.2299, 0.5732, 0.5109]], "relaxed_in": "r²SCAN", "starting_structure": "a guess, made by putting other elements into another crystal's structure, and relaxing or resizing it with learned potentials"}, "values": {"gap_slope_with_pressure_meV_per_GPa": 2.3, "gap_slope_with_log_volume_eV": -0.18, "least_direct_gap_slope_with_log_volume_eV": 0.79, "hydrostatic_bulk_modulus_GPa": 78.2}, "ground_state": {"method": "r²SCAN", "program": "dft", "energy_above_hull_meV_per_atom": 5, "band_gap_eV": 0.99, "band_gap_with_spin_orbit_eV": 0.95, "magnetic_order": "none"}, "notes_on_the_results": {"notes": ["With 2% less and more volume (steps of 0.02 in ln V), and the shape and atoms relaxed, the pressure changes by +1.73 and −1.40 GPa, which is a bulk modulus of 78.2 GPa. Each 1% of volume changes a by 0.79%, b by 0.18% and c by 0.02%.", "The r²SCAN gap changes by +4 meV when squeezed and by −3 meV when stretched, so dE/d ln V is −0.18 eV and dE/dP is 2.3 meV per GPa.", "The least direct gap changes by −18 meV when squeezed and by +13 meV when stretched, so its dE/d ln V is 0.79 eV and its dE/dP is −10.1 meV per GPa.", "A slope of under 1 eV in the volume is within the method's error, so even its sign is unsure.", "The remaining notes are on the crystal's structure and ground state.", "In our tests on compounds of Rh, Ir, Pd, Pt or Au with oxygen or a halogen, so narrow a gap in r²SCAN was typically 45 to 65% narrower than HSE06's, which may itself be too wide."]}, "run_times": {"this_property": ["r²SCAN relaxation in a fixed cell, 8 runs (20 atoms, 140 k-points): from 12 s (1 step) to 25 s (6 steps) on 16 vCPUs (AMD EPYC), summing to 2.4 min.", "r²SCAN single point with band energies (20 atoms, 32 k-points, bands at 33 k-points): 19 s on 4 vCPUs (AMD EPYC).", "r²SCAN single point with band energies, 2 runs (20 atoms, 32 k-points, bands at 33 k-points): 9 s each on 16 vCPUs (AMD EPYC).", "Together these used 45 vCPU-minutes."]}}